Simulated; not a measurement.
{"formula": "Ti3Cu4Ge4", "space_group": "Immm", "property": "relaxed structure and formation energy", "method": {"name": "r²SCAN", "program": "dft", "known_error": "On alloys and other crystals with few anions or none in our tests, it missed measured formation enthalpies by 0.05 eV per atom and volumes by 1.5% on average. Its competing phases and elements may have used any of our builds. Put on one zero, their energies agreed within 0.13 meV per atom in nine of ten, but about one magnetic run in fifty ended in another state."}, "notes": ["A learned potential took the relaxation's first steps, and DFT finished it. No distortion of lower symmetry was looked for, except any that an order of spins or orbitals brings, so the crystal may be unstable against one.", "The hull is built from a list of measured and predicted phases of these elements, in the same method. Most of those were relaxed by a learned potential and then loosely by DFT, which in a few left the potential's cell as it was.", "In our tests the cohesive energies of 22 transition metals missed by 0.4 eV per atom on average, and a compound carries its elements' errors in proportion.", "The states at the Fermi level are averaged over about 0.1 eV.", "A label such as Ti1 counts that element's sites, in the structure's order.", "The formation energy is relative to ω-Ti (lower in r²SCAN than its usual form), fcc Cu and diamond Ge.", "Our list of phases has no other structure of this formula, so none was compared."], "caution": "Some of these results are doubtful; see the notes after them.", "values": {"formation_energy_eV_per_atom": -0.327, "energy_above_hull_meV_per_atom": 68, "cohesive_energy_eV_per_atom": 4.43, "band_gap_eV": 0.0, "states_at_fermi_level_per_eV_per_atom": 0.37, "unenhanced_sommerfeld_coefficient_mJ_per_K2_per_mol_of_atoms": 0.88, "density_g_per_cm3": 7.16, "volume_Å3_per_atom": 14.51, "magnetic_order": "ferromagnetic", "kind_of_order_is_decided_in_this_method": true, "net_moment_μB_per_formula_unit": 1.46, "dimensions_of_bonding": 3, "is_polar": false, "nearest_neighbours_Å": {"Cu–Ge": 2.33, "Ti–Ge": 2.74}, "neighbours": {"Ti1": "6 Ge (4 at 2.74 and 2 at 2.77 Å) and 8 Cu at 3.21 Å", "Ti2": "6 Ge (4 at 2.76 and 2 at 2.85 Å), 6 Cu (4 at 2.86 and 2 at 2.94 Å) and 1 Ti at 2.98 Å", "Cu": "4 Ge (1 at 2.33, 2 at 2.37 and 1 at 2.41 Å), 3 Cu (1 at 2.56 and 2 at 2.79 Å) and 5 Ti (2 at 2.86, 1 at 2.94 and 2 at 3.21 Å)", "Ge1": "2 Cu at 2.33 Å (146° apart), 1 Ge at 2.62 Å and 6 Ti (2 at 2.74 and 4 at 2.76 Å)", "Ge2": "6 Cu (4 at 2.37 and 2 at 2.41 Å) and 3 Ti (1 at 2.77 and 2 at 2.85 Å)"}, "lowest_mixture_of_other_formulas": [{"formula": "TiCuGe", "space_group": "I4/mmm", "share_of_atoms": 0.818, "formation_energy_eV_per_atom": -0.483, "structure_is_by_analogy": true}, {"formula": "Cu", "share_of_atoms": 0.091}, {"formula": "Ge", "share_of_atoms": 0.091}], "energy_above_that_mixture_meV_per_atom": 68}, "structure": {"cell": {"a": 3.839, "b": 6.533, "c": 12.723}, "sites": [["Ti", "2a", 0, 0, 0], ["Ti", "4j", 0.5, 0, 0.3827], ["Cu", "8l", 0, 0.3038, 0.3249], ["Ge", "4h", 0, 0.2007, 0.5], ["Ge", "4i", 0, 0, 0.2176]], "relaxed_in": "r²SCAN", "before_relaxation": {"source": "a calculated one from the Alexandria database", "space_group": "Immm", "cell": {"a": 3.864, "b": 6.583, "c": 12.855}, "sites": [["Ti", "2a", 0, 0, 0], ["Ti", "4j", 0.5, 0, 0.3825], ["Cu", "8l", 0, 0.3037, 0.3256], ["Ge", "4h", 0, 0.2006, 0.5], ["Ge", "4i", 0, 0, 0.2178]]}}, "notes_on_the_results": {"notes": ["DFT often gives a metal weak moments that the real one lacks, so this one's may not be real."]}, "run_times": {"relaxation_and_ground_state": ["The learned potential PET-MAD, first guess at the structure, which DFT may not use (11 atoms): 15 s on 4 vCPUs (AMD EPYC).", "r²SCAN single point, 5 runs (11 atoms): from 20 s (72 k-points, spin-polarised) to 56 s (288 k-points, spin-polarised, light settings) on 4 vCPUs (Intel Xeon), summing to 2.8 min.", "r²SCAN single point, 10 runs (spin-polarised): from 10 s (11 atoms, 360 k-points, light settings) to 2.0 min (22 atoms, 162 k-points, light settings) on 16 vCPUs (Intel Xeon), summing to 7.2 min.", "r²SCAN relaxation, 2 runs (spin-polarised, 5 steps): 35 s (11 atoms, 240 k-points) and 89 s (22 atoms, 324 k-points) on 16 vCPUs (Intel Xeon).", "r²SCAN single point, 3 runs (22 atoms, spin-polarised, light settings): from 70 s (180 k-points) to 5.5 min (162 k-points) on 16 vCPUs, summing to 9.1 min.", "r²SCAN single point with band energies (11 atoms, 648 k-points, bands at 233 k-points, spin-polarised): 59 s on 16 vCPUs (Intel Xeon).", "Together these used 5.4 vCPU-hours."]}}